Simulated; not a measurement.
{"formula": "K2ZnGeTe4", "space_group": "I-42m", "property": "orbital make-up of the electronic states", "method": {"name": "r²SCAN+rVV10, with Löwdin's projections of the states", "program": "our DFT code", "known_error": "In our tests on 61 crystals, our DFT code and VASP agreed within 0.05 eV on a centre and 1 point on a share nine times in ten, but another choice of orbitals often changes a share by 10 to 60% of itself, and typically moves a centre by 0.1 eV, or by 0.3 for an early metal's d and 0.7 for a metal's p."}, "notes": ["Our DFT code projects the states on free atoms' orbitals, made orthogonal by Löwdin's method, and our own script averages over energy, so counts and shares are approximate.", "A shell's centre is the mean energy of the middle 80% of its filled states, over all its element's atoms, and its marks are the means around their 10% and 90% points. Its count includes its share of the bonds, so a formally empty shell has one too.", "In our tests against measurement (in arXiv:1505.05245 and arXiv:2007.11150), r²SCAN put the d states of Zn and Cd 1.6 to 3.2 eV too high.", "Energies are from the valence-band top, and states are counted down to −17 eV. A shell may have gaps between its marks, so its centre is a mean and needn't be a level. Weight in a distant band can pull a mark far out, and the centre too.", "The shares of the highest filled and the lowest empty state are means over any states that are degenerate with them. Those within 0.3 eV can differ, since a flatter band nearby can outweigh that state.", "The rest of the states lies in shells that aren't named, such as most elements' outer s, or in no orbital, as between the atoms. Most metals' empty p shells aren't projected on, so their neighbours' counts and shares take in part of that weight.", "These states are calculated without spin–orbit coupling, which would split Te 5p.", "The remaining notes are on the crystal's structure and ground state.", "Without spin–orbit coupling, a narrow gap in r²SCAN+rVV10 of a compound of Sb, Te, Hg or Tl can be too wide as well as too narrow.", "With spin–orbit coupling a gap in r²SCAN+rVV10 is usually too narrow, so it needn't be nearer the real one than the gap without."], "values": {"filled_shells": {"K 3p": {"electrons_per_atom": 6.0, "centre_eV": -13.91, "lower_mark_eV": -14.1, "upper_mark_eV": -13.8}, "Zn 3d": {"electrons_per_atom": 10.0, "centre_eV": -6.5, "lower_mark_eV": -6.6, "upper_mark_eV": -6.4}, "Ge 4s": {"electrons_per_atom": 1.4, "centre_eV": -8.95, "lower_mark_eV": -12.0, "upper_mark_eV": -6.5}, "Ge 4p": {"electrons_per_atom": 2.5, "centre_eV": null, "lower_mark_eV": null, "upper_mark_eV": -1.9}, "Te 5s": {"electrons_per_atom": 1.8, "centre_eV": -10.37, "lower_mark_eV": -11.8, "upper_mark_eV": -6.5}, "Te 5p": {"electrons_per_atom": 4.7, "centre_eV": -1.74, "lower_mark_eV": -4.3, "upper_mark_eV": -0.5}}, "shares_within_0.3_eV_of_the_valence_band_top_percent": {"Te 5p": 95, "Ge 4p": 2, "Zn 3d": 1, "Te 5s": 1, "the rest": 2}, "shares_within_0.3_eV_of_the_conduction_band_bottom_percent": {"Te 5p": 57, "Ge 4s": 26, "Ge 4p": 1, "the rest": 16}, "shares_of_the_highest_filled_state_percent": {"Te 5p": 96, "Ge 4p": 1, "Zn 3d": 1, "the rest": 2}, "shares_of_the_lowest_empty_state_percent": {"Te 5p": 55, "Ge 4s": 27, "the rest": 18}}, "structure": {"cell": {"a": 8.5, "c": 6.942}, "sites": [["K", "4c", 0, 0.5, 0], ["Zn", "2a", 0, 0, 0], ["Ge", "2b", 0, 0, 0.5], ["Te", "8i", 0.1665, 0.1665, 0.2586]], "relaxed_in": "r²SCAN+rVV10", "starting_structure": "a calculated one, made by putting other elements into a structure from the Materials Project or the Crystallography Open Database and relaxing it with the learned potential PET-OMat"}, "ground_state": {"method": "r²SCAN+rVV10", "program": "our DFT code", "energy_above_hull_meV_per_atom": 0, "magnetic_order": "none"}, "notes_on_the_results": {"notes": ["Part of Ge 4p lies far down, among the s bands, which pull its lower mark down to −10.6 eV, and can pull its centre too, which comes out at −4.44 eV, so neither is given as a value.", "The highest energy at which K 3p holds most of the states is −13.68 eV, and the next band begins 1.40 eV above that."]}, "run_times": {"this_property": ["Our DFT code, r²SCAN+rVV10 single point with density of states (8 atoms, 6×6×6 k-mesh, 11×11×11 k-mesh for the density of states): 40 s on 16 vCPUs (Intel Xeon)."]}}